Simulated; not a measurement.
{"formula": "Cu2CdSiSe4", "space_group": "Pmn2_1", "property": "band gap under pressure", "method": {"name": "r²SCAN, from cells of slightly less and more volume with the shape and atoms relaxed, at 0 K", "program": "dft", "known_error": "In our tests of r²SCAN on nine mostly stiff crystals without moments, the gap's dE/d ln V was on average 1.0 eV from the measured one and its dE/dP 7 meV per GPa, though a soft crystal's error per GPa can be many times that."}, "notes": ["The remaining notes are on the crystal's structure and ground state.", "r²SCAN puts Cu's and Ag's filled d levels too high, so such a compound's gap is typically 0.6 to 1.1 eV too narrow, and can close."], "structure": {"cell": {"a": 8.015, "b": 6.81, "c": 6.569}, "sites": [["Cu", "4b", 0.2522, 0.1757, 0], ["Cd", "2a", 0, 0.6513, 0.0053], ["Si", "2a", 0, 0.3217, 0.5074], ["Se", "2a", 0, 0.2924, 0.1577], ["Se", "2a", 0, 0.6473, 0.6004], ["Se", "4b", 0.2277, 0.1571, 0.635]], "relaxed_in": "r²SCAN", "starting_structure": "a calculated one from the Materials Project"}, "values": {"gap_slope_with_pressure_meV_per_GPa": 60.4, "gap_slope_with_log_volume_eV": -3.99, "least_direct_gap_slope_with_log_volume_eV": -3.99, "hydrostatic_bulk_modulus_GPa": 66.2}, "ground_state": {"method": "r²SCAN", "program": "dft", "energy_above_hull_meV_per_atom": 0, "band_gap_eV": 0.8, "magnetic_order": "none"}, "notes_on_the_results": {"notes": ["With 2% less and more volume (steps of 0.02 in ln V), and the shape and atoms relaxed, the pressure changes by +1.39 and −1.26 GPa, which is a bulk modulus of 66.2 GPa. Each 1% of volume changes a by 0.32%, b by 0.39% and c by 0.29%.", "The r²SCAN gap changes by +81 meV when squeezed and by −79 meV when stretched, so dE/d ln V is −3.99 eV and dE/dP is 60.4 meV per GPa.", "The gap stays direct, so the least direct gap has nearly the same slope."]}, "run_times": {"this_property": ["r²SCAN relaxation in a fixed cell, 6 runs (16 atoms, 120 k-points): from 53 s (2 steps) to 3.1 min (6 steps) on 16 vCPUs, summing to 11 min.", "r²SCAN single point with band energies, 3 runs (16 atoms, 72 k-points, bands at 46 k-points): 39 to 42 s each on 16 vCPUs, summing to 2.0 min.", "Together these used 3.5 vCPU-hours."]}}